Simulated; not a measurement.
{"formula": "BaHo2CuO5", "space_group": "Pnma", "property": "relaxed structure and ground state", "method": {"name": "r²SCAN", "program": "our DFT code", "in_general": "The crystal is relaxed with density functional theory in our DFT code, a plane-wave PAW code, using r²SCAN, a meta-GGA functional, with spin. DFT starts from a learned potential's guess (PET-MAD or PET-OMat) where that lies near the starting structure, and from the starting structure too where the guess goes far. A few collinear magnetic orders are tried wherever a moment survives, and the relaxation keeps the starting symmetry unless such an order lowers it. All this is at 0 K, for perfectly ordered crystals, without zero-point energy, spin–orbit coupling, a Hubbard U or long-range dispersion forces.", "caveats": ["Holding 4f in the core leaves false steps in formation energy. Beyond La's own error against measurement, our sesquioxides in plain r²SCAN are bound too weakly by 0.4 eV for each Pr, 0.25 for Nd and 0.1 for Sm, and too strongly by up to 0.1 for Tb to Er and 0.2 for Tm.", "The steps are smaller in alloys. The energy above competing phases mostly cancels these steps. A frozen 4f shell overstates the lanthanides' contraction. In our r²SCAN tests against measured cells, insulators' volumes were typically 2% too large with Pr or Nd and 1 to 2% too small with Dy to Tm, against 0.5% too large with Y, La or Lu.", "Our PAW files hold the 4f electrons of Ho in the core, as those of a trivalent ion, so its 4f moments and levels are left out unless a method treats that shell by name."]}, "notes": ["Ho is calculated as trivalent, with its 4f electrons held in the core, so their moment and levels are left out. Its PAW file is pslibrary's, regenerated by Quantum ESPRESSO 7.5's atomic code with an added f projector that was set by agreement with VASP.", "Holding 4f in the core leaves false steps in formation energy. Beyond La's own error against measurement, our sesquioxides in plain r²SCAN are bound too weakly by 0.4 eV for each Pr, 0.25 for Nd and 0.1 for Sm, and too strongly by up to 0.1 for Tb to Er and 0.2 for Tm. Gd's and Lu's, with 4f in the valence, are 0.15 and 0.2 too weak on that scale. The steps are smaller in alloys. The energy above competing phases mostly cancels these steps. A frozen 4f shell overstates the lanthanides' contraction. In our r²SCAN tests against measured cells, insulators' volumes were typically 2% too large with Pr or Nd and 1 to 2% too small with Dy to Tm, against 0.5% too large with Y, La or Lu."], "structure": {"cell": {"a": 12.1, "b": 5.634, "c": 7.106}, "sites": [["Ba", "4c", 0.0951, 0.25, 0.0695], ["Ho", "4c", 0.2121, 0.25, 0.6152], ["Ho", "4c", 0.4258, 0.25, 0.8973], ["Cu", "4c", 0.3392, 0.25, 0.2839], ["O", "4c", 0.3994, 0.25, 0.5827], ["O", "8d", 0.0676, 0.5062, 0.6638], ["O", "8d", 0.2277, 0.0041, 0.3561]], "relaxed_in": "r²SCAN", "starting_structure": "a measured one from the Crystallography Open Database", "before_relaxation": {"space_group": "Pnma", "cell": {"a": 12.182, "b": 5.663, "c": 7.134}, "sites": [["Ba", "4c", 0.0952, 0.25, 0.0696], ["Ho", "4c", 0.2116, 0.25, 0.6162], ["Ho", "4c", 0.426, 0.25, 0.8957], ["Cu", "4c", 0.3405, 0.25, 0.287], ["O", "4c", 0.3996, 0.25, 0.5806], ["O", "8d", 0.0672, 0.5073, 0.666], ["O", "8d", 0.2278, 0.004, 0.3562]]}}, "values": {"volume_Å3_per_atom": 13.46, "density_g_per_cm3": 8.37, "band_gap_eV": 1.59, "least_direct_gap_eV": 1.59, "magnetic_order_without_4f_moments": "antiferromagnetic", "net_spin_moment_without_4f_moments_μB_per_formula_unit": 0.0, "largest_atomic_spin_moment_without_4f_moments_μB": 0.63}, "measured": ["Measured at an unlisted temperature: a = 12.182 Å, b = 5.663 Å and c = 7.134 Å (Salinas-Sanchez et al., Journal of Solid State Chemistry, 1992; COD 1006052). The relaxed volume is 1.6% smaller. In the measured cell, the relaxed fractional coordinates put every atom within 0.03 Å of its measured place."], "notes_on_the_results": {"notes": ["Relaxed BaHo₂CuO₅: space group Pnma, 36 atoms in the primitive cell, 13.46 Å³ per atom, 8.37 g/cm³", "Neighbours: Ba has 11 O at 2.60 to 3.24 Å. Ho1 has 7 O at 2.28 to 2.35 Å. Ho2 has 7 O at 2.26 to 2.36 Å and 1 Cu at 2.94 Å. Cu has 5 O (2 at 1.97, 2 at 2.00 and 1 at 2.24 Å) and 2 Ho at 2.81 and 2.94 Å [CuO₅ square pyramid]. O1 has 1 Cu at 2.24 Å, 2 Ho at 2.26 and 2.28 Å and 3 Ba (1 at 2.60 and 2 at 2.82 Å). O2 and O3 have 1 Cu at 1.97 to 2.00 Å, 3 Ho at 2.28 to 2.36 Å and 2 Ba at 2.94 to 3.24 Å. The shortest Ba–Cu distance is 3.27 Å, Ho–Ho 3.27 Å, Ba–Ho 3.52 Å and Ba–Ba 3.77 Å.", "Formation energy: −3.037 eV per atom, from bcc Ba (space group Im-3m), hcp Ho (space group P6_3/mmc; taken without spin, though weak 5d moments would lower it by about 20 meV per atom), fcc Cu (space group Fm-3m) and O₂ molecules.", "Magnetism: antiferromagnetic, with no net moment. Spins are opposed in half of the Cu–Cu pairs at 5.02 Å and in all at 5.63 Å. The spins form alternating (011) layers, 4.4 Å apart. The moments within atomic spheres, whose radii are about 0.4 of each atom's shortest bond and so grow with it, are Cu ±0.63, O2 ±0.08, O3 ±0.09 μB. Ho's 4f moment is left out, since its 4f electrons are held in the core.", "This is the lowest state found from 14 collinear starts. On the structure relaxed from parallel spins, rougher runs with fewer k-points give the states these energies in meV per Cu, by the share of Cu–Cu pairs that are opposed: this order (half at 5.02 Å, half at 5.70 Å, none at 6.07 Å and all at 7.11 Å), −10.4; half at 5.02 Å, half at 5.70 Å, none at 6.07 Å and none at 7.11 Å, −10.4; none at 5.02 Å, all at 5.70 Å, all at 6.07 Å and none at 7.11 Å, −8.5; half at 5.02 Å, half at 5.70 Å, half at 6.07 Å and all at 7.11 Å, −6.9; all at 5.02 Å, none at 5.70 Å, all at 6.07 Å and none at 7.11 Å, −6.8; parallel, 0. With the full k-points, and relaxed only where that promised a gain, this state lies 10.5 meV per Cu below parallel spins. Relaxing this order promised next to no gain, so its structure is the one to which the parallel start relaxed. The list leaves out further states, from −6.9 up.", "Band gap (r²SCAN): 1.59 eV, direct. That is in the zone of the magnetic cell, which is twice as large as the crystal's primitive cell and folds its bands."]}, "run_times": {"this_calculation": ["The learned potential PET-OMat, first guess at the structure, which DFT may not use (36 atoms): 11 s on 4 vCPUs (AMD EPYC).", "Our DFT code, r²SCAN single point, 22 runs (spin-polarised): from 10 s (36 atoms, 24 k-points) to 65 s (72 atoms, 48 k-points) on 16 vCPUs, summing to 11 min.", "Our DFT code, r²SCAN single point (36 atoms, 24 k-points, light settings): 15 s on 4 vCPUs (Intel Xeon).", "Our DFT code, r²SCAN relaxation (36 atoms, 40 k-points, spin-polarised, 5 steps): 33 s on 16 vCPUs (AMD EPYC).", "Our DFT code, r²SCAN single point with band energies, 3 runs (72 atoms, 48 k-points, spin-polarised): from 1.8 min (bands at 23 k-points) to 3.3 min (bands at 55 k-points) on 16 vCPUs (Intel Xeon), summing to 7.7 min.", "Together these used 5.0 vCPU-hours."]}}